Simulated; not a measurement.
{"formula": "TaMnB3", "space_group": "Cmcm", "property": "magnetic ground state among collinear orders", "method": {"name": "r²SCAN", "program": "dft", "known_error": "On metals of V to Ni other than oxides and halides in our tests, it told rightly whether a magnet has a net moment or is an antiferromagnet in 82 of 96, made strong magnets' net moments 14% too large on average, and gave moments to 13 of 22 that have no magnetic order. Its competing phases and elements may have used any of our builds. Put on one zero, their energies agreed within 0.13 meV per atom in nine of ten, but about one magnetic run in fifty ended in another state."}, "notes": ["The moments are spins alone, and a site's is that within a sphere whose radius is about 0.4 of its atom's shortest bond.", "A label such as B3 counts that element's sites, in the structure's order.", "The values with spin–orbit coupling rest on a further run, with no atom moved and the spins started along c. All the others leave it out.", "Plain r²SCAN's moments in the antiferromagnetic metals that we tested were about right where the measured ones are large, but 1 to 2 μB too high where those are about 2 μB or less. Plain r²SCAN also gives moments, small or large, to many metals that have no magnetic order."], "caution": "Some of these results are doubtful; see the notes after them.", "values": {"magnetic_order": "antiferromagnetic", "kind_of_order_is_decided_in_this_method": true, "net_moment_μB_per_formula_unit": 0.0, "site_moments_μB": {"Ta": [0.05, -0.05], "Mn": [2.25, -2.25], "B3": [0.07, -0.07]}, "with_spin_orbit": {"sizes_of_spin_moments_μB": {"Mn": 2.24}}, "without_it_on_the_same_k_points": {"sizes_of_spin_moments_μB": {"Mn": 2.24}}, "list_of_orders": [{"order": "the ground state's order (spins opposed in none of the Mn–Mn pairs at 2.74 Å and all at 7.68 Å)", "energy_meV_per_magnetic_atom": -16.3}, {"order": "parallel spins", "energy_meV_per_magnetic_atom": 0}, {"order": "spins opposed in half of the Mn–Mn pairs at 2.74 Å and half at 7.68 Å", "energy_meV_per_magnetic_atom": 95}, {"order": "spins opposed in all of the Mn–Mn pairs at 2.74 Å and all at 7.68 Å", "energy_meV_per_magnetic_atom": 102}]}, "structure": {"cell": {"a": 3.197, "b": 18.258, "c": 3.049}, "sites": [["Ta", "4c", 0, 0.0739, 0.25], ["Mn", "4c", 0, 0.7943, 0.25], ["B", "4c", 0, 0.3749, 0.25], ["B", "4c", 0, 0.4752, 0.25], ["B", "4c", 0, 0.677, 0.25]], "relaxed_in": "r²SCAN", "starting_structure": "a calculated one from the Open Quantum Materials Database"}, "ground_state": {"method": "r²SCAN", "program": "dft", "energy_above_hull_meV_per_atom": 16}, "notes_on_the_results": {"notes": ["By their coarse meshes of k-points, the list's energies can be several meV off.", "Spins are parallel out to 7.08 Å, and opposed in all of the Mn–Mn pairs at 7.66 Å and in none at 7.95 Å. The spins form (010) layers 1.6 to 7.5 Å apart, two up and two down.", "This is the lowest state found from 14 collinear starts. The list's distances and energies, per Mn, are from rougher runs with fewer k-points, on the structure relaxed from parallel spins. With the two compared states relaxed and with the full k-points, this state lies 13.2 meV per Mn below parallel spins. The list leaves out further states, from +123 up."]}}